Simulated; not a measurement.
{"formula": "CaAlTaO5", "space_group": "C2/c", "property": "point defect", "of": {"defect": "W on Ta's site"}, "method": {"name": "HSE06 supercell at one k-point, with the atoms held where r²SCAN left them after a search in PBEsol, and corrected for its size", "program": "VASP 6.6.1, with our DFT code for the band gap and the permittivities, and pydefect 0.10.1 for the correction"}, "notes": ["Charges from +1 to −3 were calculated, in a supercell of 80 atoms whose images lie 10.3 Å apart. There, at one mean-value k-point, away from Γ, VASP relaxed 25 defect structures with PBEsol, and then, with r²SCAN, the best at each charge that the defect held. A relaxation stops, often at its first step in the second functional, once it is predicted to gain under 4 meV more in the first or 8 meV in the second, and that gain is counted. One that runs out of steps may have up to 50 meV left. The size correction (after Kumagai and Oba) uses a static permittivity of 12 to 55 by axis.", "Each charge's spin was chosen at a k-point that splits degenerate levels, and in PBEsol unless another came close there, so a higher one may be the true one. Only the nearest neighbours are listed, so longer bonds may be left out.", "Spin–orbit coupling is left out, though it is strong in the 5d shell of W, so any level or spin that involves that shell is less sure.", "The remaining notes are on the crystal's structure and ground state.", "In a wide-gap oxide of Ti, V, Nb, Ta, Mo or W, the gap in r²SCAN is typically 0 to 15% below the measured edge of absorption, by our tests."], "caution": "Some of these results are doubtful; see the notes after them.", "values": {"host_band_gap_eV": 5.54, "stable_charges": [1, 0, -1, -2], "transition_levels": [{"charges": "+1/0", "above_valence_band_eV": 3.73, "below_conduction_band_eV": 1.82}, {"charges": "0/-1", "above_valence_band_eV": 4.47, "below_conduction_band_eV": 1.07}, {"charges": "-1/-2", "above_valence_band_eV": 5.29, "below_conduction_band_eV": 0.26}]}, "structure": {"cell": {"a": 6.719, "b": 8.939, "c": 7.368, "beta": 114.4}, "sites": [["Ca", "4e", 0, 0.3325, 0.25], ["Al", "4e", 0, 0.6835, 0.25], ["Ta", "4a", 0, 0, 0], ["O", "4e", 0, 0.0744, 0.25], ["O", "8f", 0.1037, 0.2038, 0.6128], ["O", "8f", 0.1913, 0.4419, 0.9127]], "relaxed_in": "r²SCAN", "starting_structure": "a calculated one from the Materials Project"}, "ground_state": {"method": "r²SCAN", "program": "our DFT code", "energy_above_hull_meV_per_atom": 7, "magnetic_order": "none"}, "notes_on_the_results": {"notes": ["VASP then ran HSE06 on five of the defect's structures and on the perfect cell, with the atoms held. Those are the states that were stable in r²SCAN or might become so, with any other spin that lay lowest in PBEsol but that neither of the two could hold, and the hybrid hasn't tested any other charge. The valence-band top is the perfect cell's highest level, moved by r²SCAN's step from its k-point to the true top, and the gap of 5.5 eV is HSE06's by our DFT code. These values leave out spin–orbit coupling, which narrows the ground state's gap by 0.05 eV.", "As the Fermi level rises through the gap, the defect's charge goes from +1 to 0, then −1, then −2. (+1/0) lies 3.73 eV above the valence-band top and 1.82 eV below the conduction-band bottom. (0/−1) lies 4.47 eV above the valence-band top and 1.07 eV below the conduction-band bottom. (−1/−2) lies 5.29 eV above the valence-band top and 0.26 eV below the conduction-band bottom.", "Counting from the valence-band top, the study from r²SCAN's energies, in the same gap, has (+1/0) at 3.93 eV; (0/−1) at 4.56 eV; (−1/−2) at 5.24 eV.", "At a charge of +1, it has 6 O at 1.88 to 1.94 Å, where Ta had 6 O at 1.96 to 2.00 Å. At a charge of 0, with one unpaired electron and 83% of the atoms' spin on one W, it has 6 O at 1.91 to 2.02 Å, where Ta had 6 O at 1.96 to 2.00 Å. At a charge of −1, with two unpaired electrons and 88% of the atoms' spin on one W, it has 6 O at 1.99 to 2.06 Å, where Ta had 6 O at 1.96 to 2.00 Å. At a charge of −2, with three unpaired electrons and 82% of the atoms' spin on one W, it has 6 O at 2.00 to 2.12 Å, where Ta had 6 O at 1.96 to 2.00 Å.", "In HSE06 some of the charge is in a band at a charge of −3, so that state is left out.", "Where W has a partly filled d or f shell, its levels are less sure, since its structures and spins come from semilocal functionals, and a hybrid too can misplace such a shell. That near the conduction-band bottom, and at so high a charge, (−1/−2) may not lie in the gap at all, given the error of the correction for the cell's size.", "In the study in r²SCAN, the last electron at a charge of −2 is bound hardly more deeply, if at all, than one that traps itself in the perfect crystal, which gains 0.36 eV with its self-interaction avoided. So it may belong or pass to the host, and that charge may not be stable. In such a compound of Ta, HSE06's gap may be too wide as well as too narrow, and the levels' depths err with it."], "on_the_method": {"known_error": "Twenty donors' levels were 0.13 eV from measured ones on average, but the eight deeper than 0.1 eV were 0.3 off and the worst 1.2."}}, "run_times": {"this_property": ["Our DFT code, r²SCAN single point (16 atoms, 48 k-points): 11 s on 4 vCPUs (Intel Xeon Platinum 8488C).", "Our DFT code, HSE06 single point with band energies (16 atoms, 30 k-points, bands at 2 k-points): 37 s on 16 vCPUs (AMD EPYC).", "Our DFT code, r²SCAN single point with band energies (16 atoms, 96 k-points, bands at 4 k-points): 16 s on 4 vCPUs (AMD EPYC).", "Our DFT code, r²SCAN DFPT Γ-point phonons, permittivity and Born charges with their ground state (16 atoms, 48 k-points, further k-points of its own for the field's response): 32 s on 16 vCPUs (AMD EPYC).", "pydefect, finite-size charge corrections, 31 runs: 2 to 3 s each on 4 vCPUs, summing to 79 s.", "Its runs, timed or not, include those on the perfect crystal, and the semilocal search for the defect's structures."]}}